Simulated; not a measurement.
{"formula": "Cr2RhPt9", "space_group": "P4/mmm", "property": "electric field gradients and quadrupole couplings", "method": {"name": "r²SCAN", "program": "dft", "known_error": "In our tests on 74 crystals, none a known magnet or with a U, 83 quadrupole couplings lay typically 10% from the measured ones, but small ones can be far off, and in four salts with nearly degenerate d orbitals Fe's Mössbauer splittings were mostly 1.6 to 3 times too large."}, "notes": ["Spin–orbit coupling is left out, which can move the gradients at and beside Pt. In our tests it moved some heavy elements' by next to nothing, and Bi's in Bi₂Se₃ by over half.", "The gradients are those of the magnetic state, whose order, uneven filling of the orbitals or slight distortion can give a site a gradient or an asymmetry that the structure's symmetry forbids.", "The remaining notes are on the crystal's structure and ground state.", "r²SCAN puts the magnetic metals Cr, Fe and Co too low in energy beside many of their compounds, so one that has been made can seem unstable, most of all where that element is among its competing phases.", "The magnetic orders were compared without spin–orbit coupling, which is strong on Rh, and can change which is lowest.", "r²SCAN can give a metal moments that are too large, or that the real one lacks, and can choose the wrong order."], "caution": "Some of these results are doubtful; see the notes after them.", "structure": {"cell": {"a": 3.899, "c": 11.751}, "sites": [["Cr", "2g", 0, 0, 0.3321], ["Rh", "1a", 0, 0, 0], ["Pt", "1c", 0.5, 0.5, 0], ["Pt", "2e", 0, 0.5, 0.5], ["Pt", "2h", 0.5, 0.5, 0.3346], ["Pt", "4i", 0, 0.5, 0.169]], "relaxed_in": "r²SCAN", "starting_structure": "a calculated one from the Alexandria database"}, "values": {"sites": null}, "ground_state": {"method": "r²SCAN", "program": "dft", "energy_above_hull_meV_per_atom": 6, "magnetic_order": "antiferromagnetic"}, "notes_on_the_results": {"notes": ["The gradients are for atoms at rest. Vzz is the tensor's principal value of largest size, in 10²¹ V/m², and η its asymmetry. A site's number counts its element's sites in the structure's order. None is given as a value, since a gradient at Pt didn't settle.", "The gradient at Pt1 didn't settle, since its Vzz of about −0.66 changes by 0.24 on a coarser mesh of k-points.", "At Pt2, Vzz = −5.86 at right angles to c and η = 0.20.", "At Pt3, Vzz = −5.23 along c and η = 0.", "At Pt4, Vzz = −1.22 at right angles to c and η = 0.06. A coarser mesh of k-points changes it by 8%.", "By Löwdin's projections, Pt2's d orbitals hold 8.97 electrons, and dxy + dx²−y² − (dxz + dyz)/2 − dz² is +0.09, with z along the axis of Vzz; Pt3's d orbitals hold 8.96 electrons, and dxy + dx²−y² − (dxz + dyz)/2 − dz² is +0.08, with z along the axis of Vzz; Pt4's d orbitals hold 8.94 electrons, and dxy + dx²−y² − (dxz + dyz)/2 − dz² is +0.06, with z along the axis of Vzz. These counts move charge from anions to cations, so they compare only between sites with like neighbours, and to about 0.03 electron. A positive imbalance makes Vzz more positive, but uneven p orbitals, which aren't counted, often outweigh it.", "Vzz at other sites: Cr −0.23, Rh −2.64. Vzz at Cr is unsure, since it changes much with the k-points.", "At another element's site that isn't called unsure, a coarser mesh of k-points may change the gradient by up to a quarter, or by 0.04 × 10²¹ V/m² where it is small."]}, "run_times": {"this_property": ["r²SCAN single point with electric field gradients, 2 runs (24 atoms, spin-polarised, 800 eV cutoff): 55 s (243 k-points) and 2.0 min (512 k-points) on 16 vCPUs (AMD EPYC).", "r²SCAN single point (24 atoms, 243 k-points, spin-polarised): 50 s on 16 vCPUs (AMD EPYC).", "Together these used 60 vCPU-minutes."]}}